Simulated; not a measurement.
{"formula": "Fe3InSn5", "space_group": "P6/mmm", "property": "orbital make-up of the electronic states", "method": {"name": "r²SCAN, with Löwdin's projections of the states", "program": "our DFT code", "known_error": "In our tests on 61 crystals, our DFT code and VASP agreed within 0.05 eV on a centre and 1 point on a share nine times in ten, but another choice of orbitals often changes a share by 10 to 60% of itself, and typically moves a centre by 0.1 eV, or by 0.3 for an early metal's d and 0.7 for a metal's p."}, "notes": ["Our DFT code projects the states on free atoms' orbitals, made orthogonal by Löwdin's method, and our own script averages over energy, so counts and shares are approximate.", "A shell's centre is the mean energy of the middle 80% of its filled states, over all its element's atoms, and its marks are the means around their 10% and 90% points. Its count includes its share of the bonds, so a formally empty shell has one too.", "Energies are from the Fermi level, and states are counted down to −12 eV, or −17 for In 5s, In 5p, Sn 5s and Sn 5p. A shell may have gaps between its marks, so its centre is a mean and needn't be a level. Weight in a distant band can pull a mark far out, and the centre too.", "Densities of states are of both spins, and are converged to about 5%, except beside narrow peaks and in dips. Those at the Fermi level are averaged over about 0.1 eV, so beside a steep edge they take in its tail.", "The rest of the states lies in shells that aren't named, such as most elements' outer s, or in no orbital, as between the atoms. Most metals' empty p shells aren't projected on, so their neighbours' counts and shares take in part of that weight.", "These states are calculated without spin–orbit coupling, which would split In 5p and Sn 5p.", "The remaining notes are on the crystal's structure and ground state.", "r²SCAN puts the magnetic metals Cr, Fe and Co too low in energy beside many of their compounds, so one that has been made can seem unstable, most of all where that element is among its competing phases. r²SCAN puts grey tin, the reference for Sn, about 0.1 eV per atom too far below white tin, the metal (against the real difference in Mehl et al., arXiv:2010.07168). So a metal's formation energy can be about 0.1 eV too high for each Sn atom, as our fit to measured intermetallics also finds, with a wide scatter. That changes its energy above the hull only where elemental Sn is a competing phase.", "r²SCAN can give a metal moments that are too large, or that the real one lacks, and can choose the wrong order."], "structure": {"cell": {"a": 5.23, "c": 8.516}, "sites": [["Fe", "3f", 0.5, 0, 0], ["In", "1b", 0, 0, 0.5], ["Sn", "1a", 0, 0, 0], ["Sn", "4h", "1/3", "2/3", 0.2758]], "relaxed_in": "r²SCAN", "starting_structure": "a calculated one from the Open Quantum Materials Database"}, "values": {"filled_shells": {"Fe 3d": {"electrons_per_atom": 6.8, "centre_eV": -2.79, "lower_mark_eV": -4.6, "upper_mark_eV": -0.9}, "In 5s": {"electrons_per_atom": 1.7, "centre_eV": -4.26, "lower_mark_eV": -6.8, "upper_mark_eV": -1.5}, "In 5p": {"electrons_per_atom": 1.2, "centre_eV": -4.06, "lower_mark_eV": -9.5, "upper_mark_eV": -0.8}, "Sn 5s": {"electrons_per_atom": 1.5, "centre_eV": -7.33, "lower_mark_eV": -9.9, "upper_mark_eV": -2.4}, "Sn 5p": {"electrons_per_atom": 2.7, "centre_eV": -3.26, "lower_mark_eV": -7.5, "upper_mark_eV": -0.8}}, "states_at_the_fermi_level_per_eV_per_atom": 0.36, "mean_states_per_eV_per_atom_in_ranges_from_the_fermi_level": {"−1.5 to 0 eV": 0.62, "−0.3 to 0 eV": 0.42, "0 to 0.3 eV": 0.45, "0 to 1.5 eV": 0.71}, "shares_at_the_fermi_level_percent": {"Fe 3d": 41, "Sn 5p": 35, "Sn 5s": 10, "In 5p": 7, "In 5s": 1, "the rest": 6}, "states_at_the_fermi_level_per_eV_per_atom_of_its_element": {"Fe 3d": 0.44, "In 5s": 0.044, "In 5p": 0.22, "Sn 5s": 0.066, "Sn 5p": 0.23}}, "ground_state": {"method": "r²SCAN", "program": "our DFT code", "energy_above_hull_meV_per_atom": 128, "magnetic_order": "ferromagnetic"}, "notes_on_the_results": {"notes": ["Within 1.5 eV of the Fermi level the density of states, per eV and atom and averaged over about 0.1 eV, is highest (1.06) at the upper end of that range. Within 1.5 eV of the Fermi level it is lowest (0.36) at the Fermi level."]}, "run_times": {"this_property": ["Our DFT code, r²SCAN single point with density of states (9 atoms, 256 k-points, 1,800-point k-mesh for the density of states, spin-polarised): 34 s on 16 vCPUs (AMD EPYC)."]}}